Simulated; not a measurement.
{"formula": "CdNi2F6", "space_group": "P4_2/mnm", "property": "magnetic ordering temperature, exchange couplings and magnons", "method": {"name": "r²SCAN+U (U = 2.4 eV on Ni) fit to collinear orders' energies, with a classical Monte Carlo", "program": "The DFT code and UppASD 6.0.2", "known_error": "On oxides and fluorides with a U it was mostly too low, and came within a quarter of the measured ordering temperature for 7 of 9 in our first test but only 1 of 11 in a second, where it gave 0.1 to 2 times the measured one, and it was far too high for a ferromagnetic iodide."}, "notes": ["The couplings are from the energies of collinear orders, with the relaxed crystal held. 18 runs were made, in cells of up to 36 atoms. The k-meshes have 24 to 75 points.", "The magnons are from linear spin-wave theory without anisotropy.", "The Curie–Weiss temperature is much rougher than an ordering temperature, and can have the wrong sign where couplings compete.", "A coupling's neighbours are the number of such pairs that an atom of its first site has, on average.", "With the same couplings, quantum spins S would have mean-field and Curie–Weiss temperatures (S + 1)/S times as large as these classical ones.", "With a U the couplings and magnons may still be too strong. Classical spins order too low, which can hide that in the temperature.", "The remaining notes are on the crystal's structure and ground state.", "In our tests on five chlorides and bromides, the gap in r²SCAN with a U was up to 1.5 eV too narrow. We have tested no fluoride, whose gap may be several eV too narrow.", "r²SCAN+U can choose the wrong magnetic order, or give one to a crystal that really has none."], "structure": {"cell": {"a": 4.822, "c": 9.609}, "sites": [["Cd", "2a", 0, 0, 0], ["Ni", "4e", 0, 0, 0.3323], ["F", "4f", 0.3203, 0.3203, 0], ["F", "8j", 0.2947, 0.2947, 0.3195]], "relaxed_in": "r²SCAN+U (U = 2.4 eV on Ni)", "starting_structure": "a calculated one from the Alexandria database"}, "values": {"neel_temperature_K": 59, "mean_field_temperature_K": 90, "curie_weiss_temperature_K": -93, "model_keeps_the_order": true, "magnon_bandwidth_meV": 24, "fastest_magnon_speed_km_per_s": 7.8, "slowest_magnon_speed_km_per_s": 6.0, "mean_spins_with_what_they_induce_μB": {"Ni": 2.0}, "chief_couplings": [{"pair": "Ni–Ni", "distance_Å": 3.22, "neighbours": 1, "spins": "opposed", "J_meV": -2.9}, {"pair": "Ni–Ni", "distance_Å": 3.76, "neighbours": 4, "spins": "opposed", "J_meV": -5.14}, {"pair": "Ni–Ni", "distance_Å": 4.82, "neighbours": 4, "spins": "parallel", "J_meV": -0.02}, {"pair": "Ni–Ni", "distance_Å": 5.8, "neighbours": 4, "spins": "opposed", "J_meV": -0.05}, {"pair": "Ni–Ni", "distance_Å": 5.89, "neighbours": 8, "spins": "parallel", "J_meV": 0.01}, {"pair": "Ni–Ni", "distance_Å": 6.39, "neighbours": 1, "spins": "opposed", "J_meV": -0.03}, {"pair": "Ni–Ni", "distance_Å": 6.82, "neighbours": 2, "spins": "parallel", "J_meV": -0.22}]}, "ground_state": {"method": "r²SCAN+U", "program": "dft", "energy_above_hull_meV_per_atom": 31, "magnetic_order": "antiferromagnetic"}, "notes_on_the_results": {"notes": ["They are fitted to E = −Σ J e·e over pairs of unit vectors, so a positive J favours parallel spins. There are 8 couplings, out to 6.8 Å, which take in those of longer bonds. The fit has no separate term for one bond within that reach, at 6.82 Å, so its coupling is either missing or taken in by others. The fit misses the energies by 0.00 meV per spin, where those energies span 24 meV per spin.", "All of one atom's couplings add up to: Ni +23.3 meV. In such a sum each counts as positive where it favours this order. In the model, parallel spins lie 24 meV per spin above this order, with the structure held.", "In the model this order is stable against every small turn, so no spiral, canting or other order lies lower."]}, "run_times": {"this_property": ["r²SCAN+U single point, 7 runs (spin-polarised): from 14 s (18 atoms, 75 k-points) to 44 s (36 atoms, 32 k-points) on 4 vCPUs (Intel Xeon), summing to 3.2 min.", "r²SCAN+U single point, 11 runs (36 atoms, spin-polarised): from 11 s to 28 s (both of those: 24 k-points) on 16 vCPUs, summing to 3.0 min.", "UppASD, classical Heisenberg Monte Carlo temperature scan with the model's ground state and spin waves (4 spins and 48 couplings per cell, supercells of some thousands of spins): 23 s on 16 vCPUs (AMD EPYC).", "Together these used 68 vCPU-minutes."]}}